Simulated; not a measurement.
{"formula": "Li2Ni2PtO6", "space_group": "C2/m", "property": "refractive index and optical absorption", "method": {"name": "r²SCAN+U by independent particles, moved to HSE06's gap, without excitons, local fields, phonons or spin–orbit coupling", "program": "dft", "known_error": "We have no test on magnets, and in our tests on 54 other crystals with direct gaps over 1.2 eV, it missed the refractive index measured below the gap by 3% on average."}, "notes": ["HSE06 can hold up moments and open a false gap in a compound that is really a metal, as many with one d electron or a mixed valence are.", "The onsets share the error of HSE06's gap. In our tests on 44 magnetic insulators of 3d metals, HSE06 missed the measured gap, mostly an edge of absorption, by 0.7 eV on average, and was usually too wide.", "The remaining notes are on the crystal's structure and ground state.", "In our tests on oxides, the gap in r²SCAN with a U missed measured ones by 0.5 eV on average, and was about as often too wide as too narrow.", "r²SCAN+U can choose the wrong magnetic order, or give one to a crystal that really has none."], "caution": "Some of these results are doubtful; see the notes after them.", "structure": {"cell": {"a": 5.216, "b": 8.655, "c": 5.115, "beta": 110.13}, "sites": [["Li", "4g", 0, 0.1885, 0], ["Ni", "4h", 0, 0.3366, 0.5], ["Pt", "2c", 0, 0, 0.5], ["O", "4i", 0.267, 0, 0.2979], ["O", "8j", 0.2169, 0.179, 0.7204]], "relaxed_in": "r²SCAN+U (U = 2.4 eV on Ni)", "starting_structure": "a calculated one from the Alexandria database"}, "values": {"refractive_index_at_long_wavelengths": 2.41, "electronic_permittivity": 5.8, "refractive_index_at_589_nm": 2.79, "refractive_index_at_589_nm_by_polarisation": {"at 11° from c": 2.29, "along b": 2.88, "at 31° from a": 3.15}, "birefringence_at_long_wavelengths": 0.472, "birefringence_at_589_nm": 0.855, "abbe_number": null, "onset_of_direct_absorption_at_1_per_μm_eV": 1.99, "onset_above_band_gap_eV": 0.14, "onset_of_direct_absorption_at_10_per_μm_eV": 2.88, "direct_absorption_at_589_nm_per_μm": 4.2, "efficiency_of_an_ideal_solar_cell_0.5_μm_thick_by_direct_absorption_percent": 20.8}, "ground_state": {"method": "r²SCAN+U", "program": "dft", "energy_above_hull_meV_per_atom": 47, "magnetic_order": "antiferromagnetic"}, "notes_on_the_results": {"notes": ["Every transition is moved up by 1.56 eV, which makes the least direct gap 1.99 eV, as in HSE06. The band gap in HSE06 is 1.85 eV, and without phonons nothing is absorbed between the two.", "The transition across r²SCAN+U's least direct gap is weak: its Kane energy 2|p|²/m is 0.05 eV, as a mean over polarisations. No transition at that point up to 3.0 eV higher has a mean Kane energy of 1 eV.", "Some polarisation reaches 1 per μm at 1.99 eV, and at 2.22 eV all of them do, a spread of 0.23 eV. The first polarisation lies at 45° from a and the last at 23° from c, 89° apart.", "Up to 9 eV, the mean ε₂, smoothed by 0.1 eV, has peaks of 1.6 at 2.2 eV, 3.5 at 3.3 eV, 4.9 at 4.8 eV and 9.4 at 6.6 eV.", "Light of 589 nm lies above the direct gap, so the index there is the real part of a complex one, which we haven't tested and which can change fast with the wavelength. The mean index rises by 0.0094 from 656 to 486 nm, for an Abbe number of 191.4, which doesn't count, since the crystal absorbs at or near those wavelengths.", "Sunlight (AM1.5G) offers 18.3 mA/cm² above the band gap of 1.85 eV, of which a film 500 nm thick on a mirror, with no reflection at its front, absorbs 14.7 by direct transitions. With only the radiative loss of a perfect absorber with that gap, a film's efficiency would be 20.8%. That is as uncertain as the absorption near the edge.", "The shift exceeds the gap that it corrects, so the strength of the absorption near the edge is uncertain. Where that absorption is strong, the index is uncertain too, even at long wavelengths. In a magnet one shift for all transitions is crude, and those within an ion's own shell, which colour many such crystals, are missing. If p, d or f levels of Pt form a band edge, spin–orbit coupling mixes them, which can brighten a weak or forbidden transition, though not one that parity forbids, and can shrink the spread between polarisations.", "The remaining notes are on the crystal's structure and ground state.", "In rougher runs, whose k-points may differ, another magnetic order lies only 0.8 meV per Ni above the one that is given, and has a gap in r²SCAN+U that is about 0.5 eV wider."]}, "run_times": {"this_property": ["HSE06 single point with band energies (22 atoms, 32 k-points, bands at 4 k-points, spin-polarised): 81 s on 16 vCPUs (Intel Xeon).", "r²SCAN+U single point with independent-particle optics (22 atoms, 384 k-points, 192-point k-mesh for the optics, 180 bands, k·p interpolation between the k-points, spin-polarised): 2.6 min on 16 vCPUs (Intel Xeon).", "r²SCAN+U single point with independent-particle optics (22 atoms, 384 k-points, 1 k-point for the optics, 55 empty bands, spin-polarised): 4.0 min on 16 vCPUs (Intel Xeon).", "Together these used 2.1 vCPU-hours."]}}